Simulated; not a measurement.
{"formula": "Hf2V4Al3C3", "space_group": "C2/c", "property": "plasma frequency and Fermi velocity", "method": {"name": "r²SCAN", "program": "The DFT code and BoltzTraP2 26.3.1", "known_error": "In our tests on 28 metals, its plasma frequencies missed the measured ones by 13% in the median and were mostly too high, most of all in the magnets Fe and FeSn, at 1.7 and 2.6 times the measured."}, "notes": ["BoltzTraP2 interpolated the bands from 4016 irreducible k-points. The sums over the Fermi surface are at 300 K, without spin–orbit coupling. The plasma frequency is Drude's, unscreened. All electrons are taken to have one mean free path λ, which isn't calculated. Correlations that make electrons heavier are left out."], "structure": {"cell": {"a": 9.072, "b": 5.222, "c": 13.531, "beta": 103.07}, "sites": [["Hf", "8f", 0.0422, 0.0802, 0.8884], ["V", "8f", 0.1095, 0.4075, 0.0769], ["V", "8f", 0.2284, 0.4213, 0.4231], ["Al", "4e", 0, 0.4331, 0.25], ["Al", "8f", 0.242, 0.1569, 0.2516], ["C", "4c", 0.25, 0.25, 0], ["C", "8f", 0.0852, 0.2558, 0.5]], "relaxed_in": "r²SCAN", "starting_structure": "a calculated one from the Open Quantum Materials Database"}, "values": {"plasma_frequency_eV": 2.12, "rms_fermi_velocity_1e5_m_per_s": 2.15, "resistivity_times_mean_free_path_1e-16_ohm_m2": 25.8, "lowest_plasma_frequency_eV": 1.72, "highest_plasma_frequency_eV": 2.48, "resistivity_times_mean_free_path_along_best_axis_1e-16_ohm_m2": 19.8, "resistivity_times_mean_free_path_along_worst_axis_1e-16_ohm_m2": 34.1}, "ground_state": {"method": "r²SCAN", "program": "dft", "energy_above_hull_meV_per_atom": 0, "magnetic_order": "none"}, "notes_on_the_results": {"notes": ["The plasma frequency is 2.48 eV at 8° from a, 2.09 along b and 1.72 at 8° from the normal to the ab plane, with a root mean square of 2.12. On their own k-mesh, these sums have 0.48 states per eV and atom at the Fermi level.", "The resistivity times λ is 19.8 × 10⁻¹⁶ Ω m² at 12° from a, 27.3 along b and 34.1 at 12° from the normal to the ab plane, with a harmonic mean of 25.8."]}, "run_times": {"this_property": ["r²SCAN single point with band energies, 14 runs (24 atoms, 192 k-points): from 22 s (bands at 198 k-points) to 2.8 min (bands at 735 k-points) on 16 vCPUs, summing to 16 min.", "BoltzTraP2, band interpolation and Boltzmann transport, 4 runs (24 atoms, 12 bands): from 2 s (70 irreducible k-points) to 9 s (1,469 irreducible k-points) on 4 vCPUs (AMD EPYC), summing to 16 s.", "BoltzTraP2, band interpolation and Boltzmann transport (24 atoms, 12 bands, 4,016 irreducible k-points): 42 s on 32 vCPUs (Intel Xeon).", "Together these used 4.6 vCPU-hours."]}}